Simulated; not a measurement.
{"formula": "Ni7SnP2", "space_group": "I4/mmm", "property": "orbital make-up of the electronic states", "method": {"name": "r²SCAN, with Löwdin's projections of the states", "program": "our DFT code", "known_error": "In our tests on 61 crystals, our DFT code and VASP agreed within 0.05 eV on a centre and 1 point on a share nine times in ten, but another choice of orbitals often changes a share by 10 to 60% of itself, and typically moves a centre by 0.1 eV, or by 0.3 for an early metal's d and 0.7 for a metal's p."}, "notes": ["Our DFT code projects the states on free atoms' orbitals, made orthogonal by Löwdin's method, and our own script averages over energy, so counts and shares are approximate.", "A shell's centre is the mean energy of the middle 80% of its filled states, over all its element's atoms, and its marks are the means around their 10% and 90% points. Its count includes its share of the bonds, so a formally empty shell has one too.", "Energies are from the Fermi level, and states are counted down to −12 eV, or −17 for Sn 5s, Sn 5p and P 3p. A shell may have gaps between its marks, so its centre is a mean and needn't be a level. Weight in a distant band can pull a mark far out, and the centre too.", "Densities of states are of both spins, and are converged to about 5%, except beside narrow peaks and in dips. Those at the Fermi level are averaged over about 0.1 eV, so beside a steep edge they take in its tail.", "The rest of the states lies in shells that aren't named, such as most elements' outer s, or in no orbital, as between the atoms. Most metals' empty p shells aren't projected on, so their neighbours' counts and shares take in part of that weight.", "These states are calculated without spin–orbit coupling, which would split Sn 5p."], "caution": "The crystal's structure or ground state is in some doubt; see the notes after the results.", "values": {"filled_shells": {"Ni 3d": {"electrons_per_atom": 8.9, "centre_eV": -2.3, "lower_mark_eV": -4.3, "upper_mark_eV": -1.0}, "Sn 5s": {"electrons_per_atom": 1.4, "centre_eV": -8.98, "lower_mark_eV": -10.6, "upper_mark_eV": -4.2}, "Sn 5p": {"electrons_per_atom": 3.1, "centre_eV": -4.59, "lower_mark_eV": -7.4, "upper_mark_eV": -1.9}, "P 3p": {"electrons_per_atom": 3.9, "centre_eV": -5.81, "lower_mark_eV": -7.4, "upper_mark_eV": -2.4}}, "states_at_the_fermi_level_per_eV_per_atom": 0.58, "mean_states_per_eV_per_atom_in_ranges_from_the_fermi_level": {"−1.5 to 0 eV": 1.11, "−0.3 to 0 eV": 0.52, "0 to 0.3 eV": 0.54, "0 to 1.5 eV": 0.46}, "shares_at_the_fermi_level_percent": {"Ni 3d": 75, "P 3p": 12, "Sn 5p": 5, "Sn 5s": 1, "the rest": 7}, "states_at_the_fermi_level_per_eV_per_atom_of_its_element": {"Ni 3d": 0.62, "Sn 5s": 0.039, "Sn 5p": 0.28, "P 3p": 0.35}}, "structure": {"cell": {"a": 3.676, "c": 17.788}, "sites": [["Ni", "2a", 0, 0, 0], ["Ni", "4d", 0, 0.5, 0.25], ["Ni", "8g", 0, 0.5, 0.1062], ["Sn", "2b", 0, 0, 0.5], ["P", "4e", 0, 0, 0.175]], "relaxed_in": "r²SCAN", "starting_structure": "a calculated one from the Alexandria database"}, "ground_state": {"method": "r²SCAN", "program": "our DFT code", "energy_above_hull_meV_per_atom": 6, "magnetic_order": "ferromagnetic", "kind_of_order_is_decided_in_this_method": false}, "notes_on_the_results": {"notes": ["Within 1.5 eV of the Fermi level the density of states, per eV and atom and averaged over about 0.1 eV, is highest (3.09) at −1.40 eV. It stays above half of that from −2.48 to −1.23 eV, which reaches beyond those 1.5 eV. Within 1.5 eV of the Fermi level it is lowest (0.35) at the upper end of that range.", "The remaining notes are on the crystal's structure and ground state.", "DFT often gives a metal weak moments that the real one lacks, so this one's may not be real."]}, "run_times": {"this_property": ["Our DFT code, r²SCAN single point with density of states, 2 runs (10 atoms, 18×18×18 k-mesh for the density of states, spin-polarised): 1.8 min (10×10×10 k-mesh) and 3.6 min (15×15×15 k-mesh) on 16 vCPUs (AMD EPYC)."]}}